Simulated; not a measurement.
{"formula": "SrPt2Sn2", "space_group": "P2_1/m", "property": "Bader charges", "method": {"name": "r²SCAN, with Bader's analysis of the density", "program": "our DFT code", "known_error": "In our tests on over 100 crystals, our DFT code's and VASP's mean charges of an element differed by 0.01 e in the median, and by about 0.3 e at most, in perchlorates, where our DFT code's match a calculation with all the electrons."}, "notes": ["Sites are numbered by element in the order of the structure's list, and are given only where an element's atoms differ by 0.05 e or more.", "A Bader charge is not an oxidation state: in a salt it's usually smaller, and in an alloy it also counts how the atoms share the space.", "Our own script averages the atoms' charges, and gives any maximum of the density on a bond between two like atoms of a non-metal or metalloid to those atoms.", "Electrons between the atoms, as in an electride, count as an atom's unless the density has a maximum there.", "The values leave out spin–orbit coupling."], "values": {"mean_charges_e": {"Sr": 1.45, "Pt": -1.26, "Sn": 0.53}, "charges_of_unlike_sites_e": {"Pt1": -1.43, "Pt2": -1.09, "Sn1": 0.59, "Sn2": 0.48}, "mean_basin_volumes_Å3": {"Sr": 19.1, "Pt": 27.1, "Sn": 21.4}}, "structure": {"cell": {"a": 4.792, "b": 4.656, "c": 10.421, "beta": 92.88}, "sites": [["Sr", "2e", 0.2358, 0.25, 0.2462], ["Pt", "2e", 0.2694, 0.25, 0.6279], ["Pt", "2e", 0.8189, 0.25, 0.0032], ["Sn", "2e", 0.3048, 0.25, 0.8844], ["Sn", "2e", 0.7553, 0.25, 0.5031]], "relaxed_in": "r²SCAN", "starting_structure": "a calculated one from the Open Quantum Materials Database"}, "ground_state": {"method": "r²SCAN", "program": "our DFT code", "energy_above_hull_meV_per_atom": 0, "magnetic_order": "none"}, "run_times": {"this_property": ["Our DFT code, r²SCAN single point with Bader charges (10 atoms, 384 k-points): 19 s on 16 vCPUs (AMD EPYC)."]}}